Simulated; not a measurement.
{"formula": "LiAcIrO5", "space_group": "C2/c", "property": "magnetic ordering temperature, exchange couplings and magnons", "method": {"name": "r²SCAN linear response, with a classical Monte Carlo", "program": "The DFT code and UppASD 6.0.2"}, "notes": ["The spins are turned slightly, with all the electrons free to relax, and the energy is mapped on E = −Σ J e·e over pairs of unit vectors, so a positive J favours parallel spins.", "The magnons are from linear spin-wave theory without anisotropy.", "The Curie–Weiss temperature is much rougher than an ordering temperature, and can have the wrong sign where couplings compete.", "A coupling's neighbours are the number of such pairs that an atom of its first site has, on average.", "With the same couplings, quantum spins S would have mean-field and Curie–Weiss temperatures (S + 1)/S times as large as these classical ones.", "An element's sites are numbered as they come in the structure.", "The values leave out spin–orbit coupling.", "The remaining notes are on the crystal's structure and ground state.", "The ground state's band edges weren't searched for again with spin–orbit coupling, so its gap with that may be too wide. The ground state's two gaps alone don't show whether spin–orbit coupling has inverted the bands.", "With spin–orbit coupling a gap in r²SCAN is usually too narrow, unless the bands are inverted, so it needn't be nearer the real one than the gap without.", "The magnetic orders were compared without spin–orbit coupling, which is strong on Ir, and can change which is lowest.", "r²SCAN can choose the wrong magnetic order, or give one to a crystal that really has none."], "caution": "The crystal's structure or ground state is in some doubt; see the notes after the results.", "values": {"neel_temperature_K": 117, "mean_field_temperature_K": 161, "curie_weiss_temperature_K": -203, "model_keeps_the_order": true, "magnon_bandwidth_meV": 35, "fastest_magnon_speed_km_per_s": 15, "mean_spins_with_what_they_induce_μB": {"Ir": 2.73}, "chief_couplings": [{"pair": "Ir–Ir", "distance_Å": 3.55, "neighbours": 2, "spins": "opposed", "J_meV": -10.0}, {"pair": "Ir–Ir", "distance_Å": 5.69, "neighbours": 4, "spins": "opposed", "J_meV": -5.4}, {"pair": "Ir–Ir", "distance_Å": 6.23, "neighbours": 4, "spins": "parallel", "J_meV": -1.4}, {"pair": "Ir–Ir", "distance_Å": 6.37, "neighbours": 2, "spins": "opposed", "J_meV": -2.3}, {"pair": "Ir–Ir", "distance_Å": 6.37, "neighbours": 2, "spins": "parallel", "J_meV": 0.4}, {"pair": "Ir–Ir", "distance_Å": 7.16, "neighbours": 4, "spins": "parallel", "J_meV": -0.36}, {"pair": "Ir–Ir", "distance_Å": 10.65, "neighbours": 2, "spins": "opposed", "J_meV": -0.6}, {"pair": "Ir–Ir", "distance_Å": 10.65, "neighbours": 4, "spins": "opposed", "J_meV": 0.0}]}, "structure": {"cell": {"a": 6.364, "b": 9.437, "c": 7.105, "beta": 106.05}, "sites": [["Li", "4e", 0, 0.3135, 0.25], ["Ac", "4e", 0, 0.6508, 0.25], ["Ir", "4a", 0, 0, 0], ["O", "4e", 0, 0.9244, 0.25], ["O", "8f", 0.098, 0.185, 0.0929], ["O", "8f", 0.1971, 0.4411, 0.4523]], "relaxed_in": "r²SCAN", "starting_structure": "a calculated one from the Alexandria database"}, "ground_state": {"method": "r²SCAN", "program": "dft", "energy_above_hull_meV_per_atom": 10, "magnetic_order": "antiferromagnetic"}, "notes_on_the_results": {"notes": ["In this calculation it is an insulator, with a gap of 0.46 eV. That is judged on a k-mesh, between whose points so narrow a gap may close. The moments on O2 (0.27 μB) and O3 (0.22 μB) count as induced, and not as spins. Induced moments are by Hirshfeld's partitioning.", "All of one atom's couplings add up to: Ir +41.6 meV. In such a sum each counts as positive where it favours this order. The model fades them out between 7 and 14 Å, and each sum is of the faded ones, though the chief couplings are given whole. In the model, parallel spins lie 47 meV per spin above this order, with the structure held.", "In the model this order is stable against every small turn, so no spiral, canting or other order lies lower.", "The response is on a k-mesh of 72 points, with a smearing of 0.05 eV.", "Moments on 4d and 5d elements, here Ir, often shrink when they're turned far, which this model leaves out.", "The remaining notes are on the crystal's structure and ground state.", "Without a U, the gap in r²SCAN of a compound with moments on an open d shell can be several times too narrow."]}, "run_times": {"this_property": ["r²SCAN single point (32 atoms, 40 k-points, spin-polarised, light settings): 19 s on 16 vCPUs (Intel Xeon).", "r²SCAN single point with exchange couplings (32 atoms, 72 k-points, spin-polarised): 6.2 min on 16 vCPUs (Intel Xeon).", "UppASD, classical Heisenberg Monte Carlo temperature scan with the model's ground state and spin waves (4 spins and 204 couplings per cell, supercells of some thousands of spins): 94 s on 2 vCPUs (AMD EPYC).", "Together these used 1.8 vCPU-hours."]}}